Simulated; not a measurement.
{"formula": "RbMnPuBr6", "space_group": "P-31c", "property": "band gap", "method": {"name": "HSE06, without phonons or spin–orbit coupling", "program": "dft", "known_error": "We have no test on such magnets, and in our tests on four magnetic dioxides of actinides HSE06 missed the measured gap by 0.3 eV on average."}, "notes": ["Excitations within a partly filled d shell can absorb light far below this gap.", "Spin–orbit coupling, which is left out, splits a partly filled f shell, and may change this gap markedly.", "The remaining notes are on the crystal's structure and ground state.", "A partly filled 5f shell has several states in r²SCAN, and a calculation can end in one that is up to 0.1 eV per atom above the lowest, with another gap and another ranking of the magnetic orders.", "r²SCAN puts the filled 5f levels of plutonium too high and the empty ones too low, so the real gap may be much wider than r²SCAN's, as it was by 1.5 to 2 eV in our tests of three dioxides.", "r²SCAN+U+rVV10 can choose the wrong magnetic order, or give one to a crystal that really has none."], "caution": "The crystal's structure or ground state is in some doubt; see the notes after the results.", "values": {"band_gap_eV": 3.41, "gap_type": "indirect", "valence_top_at": "Γ", "conduction_bottom_at": "M", "least_direct_gap_eV": 3.48, "least_direct_gap_at": "A", "band_gap_with_spin_orbit_eV": null, "sizes_of_the_largest_moments_within_atomic_spheres_μB": {"Pu": 4.79, "Mn": 4.57}}, "structure": {"cell": {"a": 7.238, "c": 14.393}, "sites": [["Rb", "2b", 0, 0, 0], ["Mn", "2c", "1/3", "2/3", 0.25], ["Pu", "2d", "2/3", "1/3", 0.25], ["Br", "12i", 0.0182, 0.3815, 0.139]], "relaxed_in": "r²SCAN+U+rVV10 (U = 1.7 eV on Mn)", "starting_structure": "a calculated one from the Alexandria database"}, "ground_state": {"method": "r²SCAN+U+rVV10", "program": "dft", "energy_above_hull_meV_per_atom": 49, "band_gap_eV": 1.05, "band_gap_with_spin_orbit_eV": 0.92, "magnetic_order": "antiferromagnetic"}, "notes_on_the_results": {"notes": ["HSE06 with spin–orbit coupling isn't set up here for magnets. The change that the coupling makes in r²SCAN+U+rVV10 would leave a gap of 3.28 eV, but what it does to this partly filled shell there needn't hold in HSE06.", "The remaining notes are on the crystal's structure and ground state.", "The ground state's moments on plutonium are the spins alone, without the orbital moments that spin–orbit coupling brings. The real moments on plutonium, and their order, may be quite different, or they may vanish.", "A distortion to a lower symmetry strains the crystal by up to 0.3% and shifts atoms by up to 0.03 Å, which is averaged out in the structure that is given."]}, "run_times": {"this_property": ["HSE06 single point with band energies, 2 runs (18 atoms, 12 k-points, bands at 6 k-points, spin-polarised): 12 to 17 min each on 32 vCPUs (Intel Xeon).", "PBEsol+U single point, 2 runs (18 atoms, 4 k-points, spin-polarised): 33 to 96 s each on 4 vCPUs (Intel Xeon).", "PBEsol+U search for the lowest filling of the orbitals (18 atoms, 4 k-points, spin-polarised, light settings): 5.1 min on 4 vCPUs (Intel Xeon).", "Together these used 16 vCPU-hours."]}}